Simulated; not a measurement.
{"formula": "Ag2ZnSiS4", "space_group": "Pc", "property": "large polarons", "method": {"name": "r²SCAN, by Fröhlich's model and Feynman's solution of it, from the band masses, the Born charges and the vibrations at Γ", "program": "dft", "known_error": "In our tests on six simple semiconductors and halides, the electrons' coupling lay within 20% of the value that follows from measurements in five (listed by Devreese, arXiv:cond-mat/0004497) and was half of it in CuCl (whose measured phonon we took from memory), and holes, edges of d or f bands and compounds of Pb, Bi or Po weren't tested."}, "notes": ["Masses are in electron masses, at the polar phonons' energy from each band edge, and α is the Fröhlich coupling. The model leaves out short-range forces, which can trap a carrier whatever its α.", "Here k is in the reciprocal vectors of the cell that is given.", "The remaining notes are on the crystal's structure and ground state.", "r²SCAN puts Cu's and Ag's filled d levels too high, so such a compound's gap is typically 0.6 to 1.1 eV too narrow, and can close."], "values": {"electron_frohlich_coupling": 0.54, "electron_polaron_binding_meV": 19, "electron_polaron_mass_m_e": 0.25, "hole_frohlich_coupling": 1.1, "hole_polaron_binding_meV": 39, "hole_polaron_mass_m_e": 1.1, "mean_longitudinal_polar_phonon_meV": 35}, "structure": {"cell": {"a": 6.427, "b": 6.551, "c": 10.162, "beta": 128.79}, "sites": [["Ag", "2a", 0, 0.1533, 0], ["Ag", "2a", 0.2337, 0.3202, 0.7472], ["Zn", "2a", 0.7421, 0.3143, 0.2419], ["Si", "2a", 0.4978, 0.1838, 0.4949], ["S", "2a", 0.1528, 0.1996, 0.4813], ["S", "2a", 0.4096, 0.3156, 0.2731], ["S", "2a", 0.6123, 0.1267, 0.0072], ["S", "2a", 0.8165, 0.3403, 0.7187]], "relaxed_in": "r²SCAN", "starting_structure": "a calculated one from the Materials Project"}, "ground_state": {"method": "r²SCAN", "program": "dft", "energy_above_hull_meV_per_atom": 0, "magnetic_order": "none"}, "notes_on_the_results": {"notes": ["ε∞ is 5.82 and ε₀ is 8.54, and 1/ε∞ − 1/ε₀, as a mean over directions, is 0.0550. The longitudinal polar modes that screen most lie between 21 and 66 meV. One mean stands for them only roughly.", "Electrons, at Γ: the conductivity mass is 0.23, and α uses ⟨√m⟩² = 0.23. Summed over the polar modes, α is 0.54, and with a mean phonon of 35 meV the length √(ħ/2mω) is 21.9 Å. The polaron is bound by 19.1 meV, and its mass is 0.25.", "Holes, at the zone-boundary point k = (0, 0.5, 0): the conductivity mass is 0.94, and α uses ⟨√m⟩² = 0.96. Summed over the polar modes, α is 1.10, and with a mean phonon of 35 meV the length √(ħ/2mω) is 10.6 Å. The polaron is bound by 39.4 meV, and its mass is 1.1. Another valley, 0.11 eV further from the gap, is left out."]}, "run_times": {"this_property": ["r²SCAN DFPT Γ-point phonons, permittivity and Born charges with their ground state (16 atoms, 48 k-points, 384-point k-mesh for the field's response in a reduced basis): 14 min on 16 vCPUs (AMD EPYC).", "r²SCAN single point with band energies, 2 runs (16 atoms, 36 k-points, bands at 105 k-points): 18 to 20 s each on 16 vCPUs (AMD EPYC).", "r²SCAN single point with band energies, 2 runs (16 atoms, 36 k-points, bands at 10 k-points): 23 to 24 s each on 4 vCPUs (AMD EPYC).", "Together these used 3.8 vCPU-hours."]}}